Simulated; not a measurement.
{"formula": "Ag8SiS6", "space_group": "Pna2_1", "property": "relaxed structure and ground state", "method": {"name": "PBE0", "program": "dft", "in_general": "The crystal is relaxed with density functional theory in a plane-wave PAW code, using PBE0, a hybrid functional with a quarter of exact exchange, with spin. DFT starts from a learned potential's guess (PET-MAD or PET-OMat) where that lies near the starting structure, and from the starting structure too where the guess goes far. A few collinear magnetic orders are tried wherever a moment survives, and the relaxation keeps the starting symmetry unless such an order lowers it. All this is at 0 K, for perfectly ordered crystals, without zero-point energy, spin–orbit coupling, a Hubbard U or long-range dispersion forces. Here r²SCAN relaxes each crystal first and searches its magnetic orders. PBE0 then relaxes it again on a coarser k-mesh, and its energy is corrected to the usual mesh by the change that r²SCAN shows between the two. In HSE06, where we tested it, that leaves an error of about 2 meV per atom in an insulator, and up to 20 in a metal. Where both functionals give a crystal no moments and a gap of over 0.15 eV, and r²SCAN shows that the coarser mesh displaces its structure, that is corrected in the same way.", "caveats": ["PBE0 is meant for wide gaps. In our tests, those that it put under 5 eV were 0.5 eV too wide on average, though ZnO's and AgCl's were a little too narrow."]}, "structure": {"cell": {"a": 15.148, "b": 7.535, "c": 10.645}, "sites": [["Ag", "4a", 0.0153, 0.0092, 0], ["Ag", "4a", 0.063, 0.2305, 0.2299], ["Ag", "4a", 0.0688, 0.5595, 0.9177], ["Ag", "4a", 0.0855, 0.6029, 0.581], ["Ag", "4a", 0.1284, 0.2426, 0.7652], ["Ag", "4a", 0.2279, 0.9956, 0.9776], ["Ag", "4a", 0.2287, 0.8823, 0.5834], ["Ag", "4a", 0.2407, 0.619, 0.7973], ["Si", "4a", 0.1234, 0.7314, 0.2437], ["S", "4a", 0.0089, 0.7291, 0.1275], ["S", "4a", 0.113, 0.8043, 0.7598], ["S", "4a", 0.1206, 0.5022, 0.362], ["S", "4a", 0.1242, 0.2598, 0.0013], ["S", "4a", 0.1263, 0.961, 0.3629], ["S", "4a", 0.237, 0.7277, 0.1265]], "relaxed_in": "PBE0", "starting_structure": "a measured one from the Crystallography Open Database", "before_relaxation": {"space_group": "Pna2_1", "cell": {"a": 15.024, "b": 7.428, "c": 10.533}, "sites": [["Ag", "4a", 0.0158, 0.0078, 0], ["Ag", "4a", 0.0637, 0.2269, 0.2363], ["Ag", "4a", 0.0714, 0.5629, 0.9174], ["Ag", "4a", 0.0784, 0.5937, 0.5898], ["Ag", "4a", 0.1269, 0.2193, 0.7771], ["Ag", "4a", 0.2237, 0.9933, 0.9751], ["Ag", "4a", 0.2279, 0.8862, 0.5801], ["Ag", "4a", 0.2399, 0.6138, 0.7905], ["Si", "4a", 0.1235, 0.7294, 0.2498], ["S", "4a", 0.01, 0.7291, 0.1302], ["S", "4a", 0.114, 0.811, 0.7609], ["S", "4a", 0.1222, 0.4943, 0.3654], ["S", "4a", 0.1227, 0.2663, 0.0009], ["S", "4a", 0.1277, 0.9569, 0.3667], ["S", "4a", 0.2358, 0.7335, 0.1281]]}}, "values": {"volume_Å3_per_atom": 20.25, "density_g_per_cm3": 5.92, "formation_energy_eV_per_atom": -0.316, "band_gap_eV": 2.35, "least_direct_gap_eV": 2.35, "magnetic_order": "none"}, "measured": ["Measured at an unlisted temperature: a = 15.024 Å, b = 7.428 Å and c = 10.533 Å (Zeitschrift für Naturforschung B 32, 373, 1977; COD 7209375). The relaxed volume is 3.4% larger. In the measured cell, the relaxed fractional coordinates put every atom within 0.21 Å of its measured place. One Ag atom's 2 nearest Ag in the measured crystal lie at a mean of 3.09 Å, and in the relaxed one the same atoms lie at a mean of 3.26 Å. Either the calculation or the measurement may be at fault, since published coordinates are often much less sure than the cell."], "notes_on_the_results": {"notes": ["Relaxed Ag₈SiS₆: space group Pna2_1, 60 atoms in the primitive cell, 20.25 Å³ per atom, 5.92 g/cm³", "Neighbours: Ag1 has 4 S (2 at 2.51, 1 at 2.60 and 1 at 3.33 Å) and 2 Ag at 3.05 and 3.23 Å [AgS₄, with angles of 89 to 131°; 1 more S at 3.66 Å]. Ag2 has 4 S at 2.61 to 2.70 Å and 4 Ag at 3.02 to 3.24 Å [AgS₄ tetrahedron, angles 101 to 118°]. Ag3 has 4 S at 2.57 to 2.97 Å and 4 Ag at 2.94 to 3.24 Å. Ag4 has 3 S (1 at 2.47, 1 at 2.51 and 1 at 2.92 Å, the nearest two 150° apart) and 4 Ag (2 at 3.02, 1 at 3.14 and 1 at 3.16 Å) [1 more S at 3.45 Å]. Ag5 has 4 S (2 at 2.52, 1 at 2.55 and 1 at 3.31 Å) and 5 Ag at 3.03 to 3.50 Å. Ag6 has 4 S (3 at 2.55 to 2.61 and 1 at 3.24 Å) and 4 Ag at 3.14 to 3.29 Å. Ag7 has 4 S at 2.57 to 2.88 Å and 3 Ag (1 at 3.02, 1 at 3.03 and 1 at 3.19 Å) [AgS₄, with angles of 93 to 138°]. Ag8 has 2 S at 2.42 and 2.44 Å (171° apart) and 3 Ag (1 at 2.94, 1 at 3.03 and 1 at 3.17 Å). Si has 4 S (2 at 2.13, 1 at 2.14 and 1 at 2.15 Å) [SiS₄ tetrahedron]. S1 and S5 have 1 Si at 2.13 to 2.15 Å and 4 Ag at 2.44 to 2.92 Å. S2 has 8 Ag (5 at 2.42 to 2.70 and 3 at 3.24 to 3.33 Å). S3 has 1 Si at 2.14 Å and 4 Ag (3 at 2.51 to 2.63 and 1 at 2.97 Å). S4 has 6 Ag at 2.51 to 2.61 Å. S6 has 1 Si at 2.13 Å and 3 Ag (1 at 2.52, 1 at 2.57 and 1 at 2.69 Å). The shortest Ag–Si distance is 3.62 Å.", "DFT ends in this structure both from the starting structure and from a learned potential's guess. Those two relaxations were in r²SCAN, from whose result PBE0 went on.", "Formation energy: −0.316 eV per atom, from fcc Ag (space group Fm-3m), Si (space group Fd-3m) and orthorhombic S₈ (space group Fddd).", "Magnetism: no moments.", "r²SCAN had relaxed the crystal to 19.83 Å³ per atom.", "Band gap (PBE0): 2.35 eV, direct, at Γ. On this structure r²SCAN's gap is 1.09 eV, and direct. PBE0 is meant for wide gaps. In our tests, those that it put under 5 eV were 0.5 eV too wide on average, though ZnO's and AgCl's were a little too narrow."]}, "run_times": {"this_calculation": ["The learned potential PET-MAD, first guess at the structure, which DFT may not use (60 atoms): 17 s on 4 vCPUs (Intel Xeon).", "r²SCAN single point, 4 runs (60 atoms): from 45 s (36 k-points) to 53 s (12 k-points, spin-polarised) on 16 vCPUs (AMD EPYC), summing to 3.3 min.", "r²SCAN single point (60 atoms, 4 k-points): 38 s on 4 vCPUs (AMD EPYC).", "r²SCAN relaxation, 2 runs (60 atoms): 26 s (8 k-points, 5 steps) and 82 s (12 k-points, 7 steps) on 16 vCPUs.", "PBE0 relaxation (60 atoms, 4 k-points, 6 steps): 2.9 min on 32 vCPUs (AMD EPYC).", "r²SCAN single point with band energies, 2 runs (60 atoms, 12 k-points): 60 s (bands at 4 k-points) and 99 s (bands at 28 k-points) on 16 vCPUs.", "PBE0 single point (60 atoms, 4 k-points): 49 s on 32 vCPUs (AMD EPYC).", "Together these used 4.1 vCPU-hours."]}}